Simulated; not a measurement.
{"formula": "LiCuO2", "space_group": "C2/m", "property": "effective masses", "method": {"name": "r²SCAN without spin–orbit coupling or phonons, as the bare bands' conductivity masses, averaged over each edge's carriers at 300 K", "program": "The DFT code and BoltzTraP2 26.3.1", "known_error": "We have no test on the edges of a gap that may lie between d levels, whose masses depend strongly on the functional."}, "notes": ["A carrier's mass is the harmonic mean over directions.", "The distance to the next band is the least at one k-point, among the states within 0.1 eV of the edge.", "Coordinates of k are in the reciprocal axes of the conventional cell.", "The remaining notes are on the crystal's structure and ground state.", "A real form can lie above another if it is made at high pressure or temperature. DFT can also misrank two forms, as r²SCAN puts rutile above anatase, and hcp Co above bcc.", "In our tests on oxides and fluorides of Cu or Ag that is beyond divalent, the gap in r²SCAN was typically 45 to 65% narrower than HSE06's, which may itself be too wide."], "caution": "Some of these results are doubtful; see the notes after them.", "structure": {"cell": {"a": 5.722, "b": 2.693, "c": 5.53, "beta": 119.25}, "sites": [["Li", "2a", 0, 0, 0], ["Cu", "2c", 0, 0, 0.5], ["O", "4i", 0.4238, 0, 0.2493]], "relaxed_in": "r²SCAN", "starting_structure": "a calculated one from the Materials Project"}, "values": {"electron_mass_mₑ": 0.93, "electron_masses_by_direction_mₑ": {"along b": 0.61, "normal to the ab plane": 0.69, "along a": 7.3}, "electron_density_of_states_mass_mₑ": 2.2, "effective_density_of_conduction_states_at_300_K_per_cm3": 8e+19, "conduction_bottom_at": "near k = (0, 0.3, 0.5)", "distance_to_the_next_conduction_band_eV": "over 5", "hole_mass_mₑ": 2.4, "hole_masses_by_direction_mₑ": {"along a": 1.6, "along b": 1.9, "normal to the ab plane": 8.6}, "hole_density_of_states_mass_mₑ": 6.2, "effective_density_of_valence_states_at_300_K_per_cm3": 3.9e+20, "valence_top_at": "near k = (0.05, 0, −0.26)", "distance_to_the_next_valence_band_eV": 0.73}, "ground_state": {"method": "r²SCAN", "program": "dft", "energy_above_hull_meV_per_atom": 26, "magnetic_order": "none"}, "notes_on_the_results": {"notes": ["Electrons, whose edge lies at a point near k = (0, 0.3, 0.5): 0.61 mₑ along b, 0.69 normal to the ab plane and 7.29 along a, with a harmonic mean of 0.93. Their density-of-states mass, with all bands and valleys, is 2.17 mₑ. At the edge's own wavevector, the next band lies 7.42 eV higher. Among the states within 0.1 eV of the edge, that vertical distance falls to about 6.91 eV.", "The gap of these bands, 0.74 eV, is well under HSE06's with spin–orbit coupling, 2.32, but HSE06 can overstate the gaps of such compounds, so either may be the nearer.", "The remaining notes are on the crystal's structure and ground state.", "The crystal lies 26 meV per atom above another structure of this formula, one from OQMD in space group P2_1/c."]}, "run_times": {"this_property": ["r²SCAN single point with band energies, 5 runs (4 atoms, 675 k-points): from 8 s (bands at 1 k-point) to 12 s (bands at 408 k-points) on 4 vCPUs (AMD EPYC), summing to 48 s.", "BoltzTraP2, band interpolation and Boltzmann transport (4 atoms, 2 bands, 666 irreducible k-points): 6 s on 4 vCPUs (AMD EPYC).", "Together these used 3.6 vCPU-minutes."]}}